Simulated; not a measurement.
{"step": "Ru(chd)(CO)3* + O* → Ru(CO)3* + cyclo[CH(O)CH2CH2CHCHCH]*", "covered_by": "O*, 12 in the cell, or 7.5 a nm²", "abbreviations": {"chd": "1,3-cyclohexadiene, C6H8"}, "face": "Ru(0001)", "about": "Part of a network of reactions for the thermal atomic layer deposition of Ru on itself. The slab was cut from the crystal at rev-vdW-DF2's lattice (a = 2.711, c = 4.276 Å), and is 6.4 Å thick, with its lowest 50% of atoms held. In rev-vdW-DF2's tests of this slab with Cl, CO and an adatom, a finer k-mesh than the energies' moved an energy of adsorption by up to 0.01 eV (0.5%), a wider cell (where the site was the same) by 0.01 eV (0.6%), and more held layers by 0.07 eV (3.3%), where the percentages are of those energies' mean size.", "method": "Plane-wave PAW DFT in our DFT code. rev-vdW-DF2 made the structures and vibrations, from starts that learned potentials proposed, and r²SCAN+rVV10, optB88-vdW and RPBE are single points on those structures. optB88-vdW is close kin to rev-vdW-DF2, so their agreement shows little. RPBE has no dispersion, so it binds large fragments too weakly, to the slab and to each other. A star marks what is adsorbed. Energies are electronic, with no zero-point energy unless they say so. PET-MAD ran with D3 dispersion. The slab is Ru100, with its lowest 50 atoms held, in a cell of 1.59 nm² by 25 Å, with a dipole correction. Its k-mesh is 2×2 shifted for structures and 3×3 shifted for energies, which are extrapolated from a Gaussian smearing of 0.2 eV. Each energy had a search for lower electronic states. rev-vdW-DF2's also tested for a magnet, and the other methods have spin only where it found one. In a bond or a structure the slab's atoms are marked (s) and the layer's (l), and z is from the slab's highest atom under the layer alone. Atoms count as bonded within 1.22 times the sum of their covalent radii plus 0.1 Å, and hollows of different stacking aren't told apart. Wavenumbers are with the slab held still, so by the reduced mass the stretch of a bond to one of its atoms is too low, by up to about half where that atom is much the lighter. The layer is held still too, so the stretch of a heavy atom's bond to one of its light atoms can be several times too low. The layer's copies are spectators, and whatever the equation names is added to them. Every structure has that same count, which stay whole on the slab but are arranged anew, and its energy is taken against the layer alone, as its own search arranged it, which needn't be the lowest way. What is added can squeeze the spectators into the rest of a small cell, which can cost more than on a wide face at this coverage. Only a metal atom that is added, bare or in a complex, may bond to spectators, and not if one of its ligands is their like. Any other bond to one counts as another species, and so as another step. Whether such a layer would form, or last at a process's temperature, isn't tested here. Each reactant and product is at its lowest found, in a cell of its own with the whole layer. But Ru(chd)(CO)3* was sought by landing the free molecule, so a lower form may lie behind a barrier. A path may pass through such a form, and the values still count from the given one.", "the_layer_alone_in_rev-vdW-DF2": {"copies_by_their_bonds": {"O to 3 Ru": 12}}, "search": "The learned potential PET-MAD began 64 scans, and refined the lowest. DFT tried 1 of its lowest paths, and a lower one may exist. Moves between sites, of the spectators too, are taken to be faster than the step.", "known_errors": ["Against 15 barriers of small molecules on Ru, Rh, Ir and NiAl, derived from measurements (three are those of functionals that match molecular beams, one of them RPBE), the mean absolute error was 0.41 eV (46% of the mean size) in rev-vdW-DF2, 0.50 (55%) in r²SCAN+rVV10, 0.35 (39%) in optB88-vdW and 0.16 (18%) in RPBE. On average rev-vdW-DF2 put the 7 from the gas 0.56 eV (77%) too low, the 5 splittings on the surface 0.29 eV (31%) too low and the 3 recombinations 0.28 eV (22%) too high. In rev-vdW-DF2, 29 differences between them of over 0.2 eV (0.87 on average) were 58% off, and 86% had the right sign. So rev-vdW-DF2 missed our pass mark (0.2 eV and 25%, with differences under 50% off and 85% right in sign). RPBE met it. Trends between faces are barely tested. No measured case had a halogen, a precursor or a large ligand, or was on Mo or a silicide.", "In all 26 whole reactions that were checked against tabulated enthalpies (of metal halides, carbonyls and RuO₄), all four methods put the way from the gaseous precursor to the film too far uphill, by a mean 1.6 to 1.9 eV a molecule (47% to 57% of the mean size). Their spread doesn't show this error, and how it's shared among the steps is unknown.", "That check is of clean faces. Among spectators only two values were checked, water's binding among O on Ru and CO's barrier to burning among O on Rh (with 0.44 of a layer, against the measured 0.5), and the mean absolute error was 0.18 eV (20% of the mean size) in rev-vdW-DF2, 0.33 (37%) in r²SCAN+rVV10, 0.18 (21%) in optB88-vdW and 0.27 (30%) in RPBE. These are too few for a pass.", "A lower arrangement may exist. A fragment that is no step's reactant has seldom had such a start.", "Of 161 random states and tops on covered faces, a search twice as long from another seed found one lower by over 0.1 eV for 29 (18%), by 1.12 eV at most, and only a higher one for 25. It found one for 1 of the 2 that had none.", "In 14 random cases with no spin in the narrower cells, VASP's r²SCAN+rVV10 gave the saddles' heights over their two ends within 0.008 eV of this program's on average (1.0% of their mean size), and 0.04 eV at worst."], "outcome": "On the lowest proposed path DFT couldn't converge this step's saddle, so the barrier is only an estimate, which may be too high or too low. The top is no stationary point: DFT relaxed it with its reacting coordinates held where PET-MAD's path was highest, and with springs on any other bond within the adsorbate that was about to part. Its distances from the slab were held too, as a first relaxation slid away from that point or was otherwise unsound. ", "in_rev-vdW-DF2": {"apart": {"Ru(chd)(CO)3*": "Ru to 3 Ru; C to 1 Ru; C to 3 Ru (×2); O to 1 Ru (×2)", "O*": "O to 3 Ru"}, "at_the_top": {"bonds_to_the_slab_Å": {"Ru1–Ru(s)": [2.64, 2.67, 2.87], "C16–Ru(s)": [2.13], "C20–Ru(s)": [2.19], "O22–Ru(s)": [2.07, 2.39]}, "own_bonds_Å": {"C2–C4": 1.39, "C4–C6": 1.38, "C6–C8": 1.47, "C8–C11": 1.52, "C2–C14": 1.49, "C11–C14": 1.53, "Ru1–C16": 1.95, "C16–O17": 1.19, "Ru1–C18": 1.89, "C18–O19": 1.16, "Ru1–C20": 1.99, "C20–O21": 1.19, "C14–O22": 1.45}, "bader_charge_e": -0.36, "bader_charges_e": {"Ru1": 0.53, "C2": -0.02, "C4": 0.01, "C6": -0.01, "C8": 0.02, "C11": 0.04, "C14": 0.45, "C16": 0.75, "O17": -1.09, "C18": 0.88, "O19": -1.1, "C20": 0.74, "O21": -1.08, "O22": -0.93}, "work_function_eV": {"the_layer_alone": 6.06, "with_it": 5.25}, "moment_of_the_cell_μB": 0.27, "wavenumbers_cm-1": "19 35 36 49 64 71 84 94 105 107 143 148 177 184 215 239 277 295 338 373 380 387 410 423 439 462 474 487 504 513 594 649 707 760 839 870 894 955 957 971 989 1071 1112 1137 1146 1214 1274 1288 1318 1331 1354 1380 1410 1466 1494 1735 1750 1939 2848 2878 2931 2948 3026 3074 3092 3113", "to_the_nearest_spectators_Å": ["H9–O(l) 2.09", "H15–O(l) 2.16", "H12–O(l) 2.29"]}}, "notes": ["Some of the clean face's values are from a cell of another width.", "The clean face's top is no saddle."], "run_times": ["a search for a fragment's layers with the learned potential PET-MAD (137 atoms): 3,325 s on 16 vCPUs (AMD EPYC).", "anneals by molecular dynamics, and relaxations with a learned potential, and not DFT (112 atoms): 113 s on one shared H100.", "relaxations with a learned potential, and not DFT (112 atoms): 1 s on one shared H100.", "rev-vdW-DF2 relaxation of a slab in our DFT code, 4 runs (112 atoms): 83 to 99 s each on 16 vCPUs (AMD EPYC).", "rev-vdW-DF2 single point on a slab in our DFT code, with a search for lower electronic states, 3 runs (112 atoms): 46 to 923 s each on 16 vCPUs (AMD EPYC).", "a search for a fragment's poses with the learned potential PET-MAD (121 atoms): 662 s on 16 vCPUs (AMD EPYC).", "a search for a step's saddles with the learned potential PET-MAD, 2 runs (122 to 134 atoms): 4,484 to 5,702 s each on 16 vCPUs (AMD EPYC).", "a search for a fragment's poses among spectators with the learned potential PET-MAD (133 atoms): 906 s on 16 vCPUs (AMD EPYC).", "rev-vdW-DF2 search for a saddle and its ends in our DFT code, with the learned potential PET-MAD choosing the steps (134 atoms): 32,473 s on 16 vCPUs (AMD EPYC).", "r²SCAN+rVV10 single point on a slab in our DFT code, with a search for lower electronic states (112 atoms): 363 s on 16 vCPUs (AMD EPYC).", "optB88-vdW single point on a slab in our DFT code, with a search for lower electronic states (112 atoms): 110 s on 16 vCPUs (AMD EPYC).", "RPBE single point on a slab in our DFT code, with a search for lower electronic states (112 atoms): 75 s on 16 vCPUs (AMD EPYC).", "rev-vdW-DF2 relaxation of a held top in our DFT code, with the learned potential PET-MAD choosing the steps (134 atoms): 642 s on 16 vCPUs (AMD EPYC).", "rev-vdW-DF2 single point on a slab in our DFT code, with a search for lower electronic states (134 atoms): 1,081 s on 32 vCPUs (AMD EPYC).", "r²SCAN+rVV10 single point on a slab in our DFT code, with a search for lower electronic states (134 atoms): 1,669 s on 32 vCPUs (Intel Xeon).", "optB88-vdW single point on a slab in our DFT code, with a search for lower electronic states (134 atoms): 1,058 s on 32 vCPUs (Intel Xeon).", "RPBE single point on a slab in our DFT code, with a search for lower electronic states (134 atoms): 363 s on 32 vCPUs (AMD EPYC).", "rev-vdW-DF2 force constants of an adsorbate by finite differences in our DFT code, 4 runs (134 atoms): 3,574 to 5,027 s each on 16 vCPUs (AMD EPYC)."]}